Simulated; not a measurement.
{"formula": "TmCuW2O8", "space_group": "P2/c", "property": "lattice thermal conductivity", "of": {"temperature_K": 300}, "method": {"name": "the phonons' Boltzmann equation with three-phonon, four-phonon and isotope scattering, and wave-like tunnelling between branches, on forces from r²SCAN", "program": "Our DFT code, phono3py 4.13 and FourPhonon 1.3, with our own scripts for the force constants", "known_error": "In our test of r²SCAN near 300 K on 7 crystals with such strongly damped phonons, it was typically a factor of 1.4 from the measured value, and mostly too low."}, "notes": ["The conductivity is a mean over directions, for the perfect lattice as it is at 0 K, whether or not that survives to this temperature.", "The force constants were fitted to the forces in 70 randomly displaced supercells, with Born charges found by perturbation theory in our DFT code with r²SCAN.", "The strongest bonds set the cubic forces' share, which says little of a loosely held atom.", "The carriers' medians are weighted by the heat that each mode carries, and that of the free path needn't be the product of the other two. These medians follow whichever modes still carry the heat, so more scattering can raise them.", "The carriers' speed along a direction is only its part that way, and the figures that name no direction are of the mean.", "Branches are counted from the lowest at each wavevector.", "The phonons' mesh has 315 wavevectors, and a listed mode's share of the heat is that of all its equivalent wavevectors together. The modes nearest Γ also stand for the longer waves that the mesh misses, so their shares, and those of the lowest frequencies, depend on the mesh.", "Tunnelling between branches is in the conductivity, and is left out of the shares of the heat and of the medians.", "The 4f levels of Tm, which scatter phonons and hold heat in a real crystal, are left out.", "An element's sites are numbered in the order in which the structure lists them.", "Wavevectors q are in the reciprocal axes of the conventional cell.", "Our tests of these vibrations against measurement had no crystal with a partly filled 4f shell in the core.", "The values leave out spin–orbit coupling.", "The remaining notes are on the crystal's structure and ground state.", "Tm is calculated as trivalent, with its 4f electrons held in the core, so their moment and levels are left out. Its PAW file is pslibrary's, regenerated with an added f projector that was set by agreement with VASP.", "r²SCAN binds monovalent Cu in oxides too weakly against divalent Cu and the metal, by about 0.1 eV for each Cu atom in our test against measurement. So it makes Cu₂O unstable against CuO and Cu, though the real one is stable. Tm's empty 4f level may really lie below the conduction band, and narrow the gap.", "r²SCAN puts Cu's and Ag's filled d levels too high, so such a compound's gap is typically 0.8 to 1.5 eV too narrow, and can close.", "The ground state's values with spin–orbit coupling are our DFT code's without it, plus the changes that VASP finds in r²SCAN, since our DFT code can't add it with our PAW files that hold 4f electrons in the core."], "caution": "Some of these results are doubtful; see the notes after them.", "structure": {"cell": {"a": 4.978, "b": 5.845, "c": 10.814, "beta": 114.51}, "sites": [["Tm", "2e", 0, 0.1844, 0.25], ["Cu", "2f", 0.5, 0.7898, 0.25], ["W", "4g", 0.2355, 0.3219, 0.9853], ["O", "4g", 0.1541, 0.4113, 0.6136], ["O", "4g", 0.2157, 0.1323, 0.1116], ["O", "4g", 0.2708, 0.1294, 0.8633], ["O", "4g", 0.3446, 0.3878, 0.4043]], "relaxed_in": "r²SCAN", "starting_structure": "a measured one from the Crystallography Open Database"}, "values": {"conductivity_W_per_m_K": 1.7, "conductivity_by_axis_W_per_m_K": {"a": 2.4, "b": 1.1, "c": 1.7}, "principal_conductivities_W_per_m_K": [1.1, 1.6, 2.4], "isotopically_pure_conductivity_W_per_m_K": 1.7, "conductivity_in_100_nm_grains_W_per_m_K": 1.5, "conductivity_by_axis_within_one_100_nm_grain_W_per_m_K": {"a": 2.2, "b": 1.0, "c": 1.6}, "frequency_below_which_heat_is_carried_in_100_nm_grains_cm-1": {"50%": 59, "90%": 357}, "percent_of_heat_by_the_lowest_three_branches_in_100_nm_grains": 44, "lattice_thermal_diffusivity_mm2_per_s": 0.65, "isochoric_heat_capacity_MJ_per_m3_K": 2.64, "heat_carriers": {"median_free_path_nm": 4.6, "median_speed_km_per_s": 1.9, "median_lifetime_ps": 2.9, "percent_of_heat_capacity_that_carries_half_the_heat": 2.1}, "heat_carriers_along_the_best_direction": {"median_speed_km_per_s": 1.5, "median_lifetime_ps": 2.4, "percent_of_heat_capacity_that_carries_half_the_heat": 1.9}, "heat_carriers_along_the_worst_direction": {"median_speed_km_per_s": 1.4, "median_lifetime_ps": 4.3, "percent_of_heat_capacity_that_carries_half_the_heat": 0.39}, "frequency_below_which_heat_is_carried_cm-1": {"50%": 52, "90%": 337}, "percent_of_heat_by_frequency_cm-1": {"0 to 100": 68, "100 to 200": 13, "200 to 300": 7, "300 to 400": 4, "400 to 500": 2, "500 to 600": 2, "over 600": 4}, "percent_of_heat_by_branch": {"1": 13, "2": 26, "3": 11, "4": 9, "5": 3, "6": 2, "7 to 72": 37}, "modes_that_carry_the_most_heat": [{"branch": 2, "at": "q = (1/9, 0, 0)", "equivalent_wavevectors": 2, "frequency_cm-1": 22, "speed_km_per_s": 2.7, "lifetime_ps": 35, "percent_of_heat": 3.5}, {"branch": 2, "at": "q = (0, 1/7, 0)", "equivalent_wavevectors": 2, "frequency_cm-1": 22, "speed_km_per_s": 2.5, "lifetime_ps": 32, "percent_of_heat": 3.1}, {"branch": 2, "at": "q = (1/9, 1/7, −1/5)", "equivalent_wavevectors": 4, "frequency_cm-1": 30, "speed_km_per_s": 2.5, "lifetime_ps": 17, "percent_of_heat": 2.4}, {"branch": 2, "at": "q = (0, 1/7, 1/5)", "equivalent_wavevectors": 4, "frequency_cm-1": 27, "speed_km_per_s": 2.6, "lifetime_ps": 14, "percent_of_heat": 2.3}, {"branch": 3, "at": "q = (0, 0, 1/5)", "equivalent_wavevectors": 2, "frequency_cm-1": 33, "speed_km_per_s": 4.2, "lifetime_ps": 11, "percent_of_heat": 2.1}, {"branch": 1, "at": "q = (0, 1/7, 1/5)", "equivalent_wavevectors": 4, "frequency_cm-1": 18, "speed_km_per_s": 2.6, "lifetime_ps": 11, "percent_of_heat": 1.7}, {"branch": 1, "at": "q = (1/9, 0, 0)", "equivalent_wavevectors": 2, "frequency_cm-1": 20, "speed_km_per_s": 2.4, "lifetime_ps": 21, "percent_of_heat": 1.6}, {"branch": 4, "at": "q = (1/9, 0, −1/5)", "equivalent_wavevectors": 2, "frequency_cm-1": 43, "speed_km_per_s": 4.4, "lifetime_ps": 5.1, "percent_of_heat": 1.3}], "heat_capacity_weighted_anharmonic_linewidth_percent_of_frequency": 4.0, "cubic_forces_at_classical_thermal_displacements_percent_of_harmonic": 16, "four_phonon_percent_of_heat_carrying_phonons_scattering": 11, "tunnelling_percent_of_conductivity": 26}, "ground_state": {"method": "r²SCAN", "program": "our DFT code", "energy_above_hull_meV_per_atom": 9, "magnetic_order_without_4f_moments": "none"}, "notes_on_the_results": {"notes": ["The direction of the lowest principal value lies along b.", "The conductivity would be 11% higher without four-phonon scattering, and 1% lower in the relaxation-time approximation.", "Our own correction for the longest sound waves, which phono3py's mesh samples poorly, gives 9% of the conductivity.", "The grains' walls are taken to scatter every phonon. The conductivity in grains includes 0.45 W/(m K) of tunnelling, which was calculated again with the walls' scattering added to the modes' widths. The values by axis within one grain include tunnelling.", "Tunnelling isn't calculated again for the mean values without four-phonon scattering and with one isotope of each element, but is held at 0.45 W/(m K).", "By the fitted force constants, the lowest optical mode at Γ is 34 cm⁻¹, with 50% of its kinetic energy on W, 30% on O (14% on O1 and 12% on O2) and 12% on Tm; and the lowest mode of the waves that double the cell, at q = (0, 1/2, 0), is 28 cm⁻¹, with 43% of its kinetic energy on W, 23% on Tm, 19% on Cu and 15% on O. Under 40 cm⁻¹ the fit can be off by tens of cm⁻¹, and can hide a weak instability. A mode can be low because its atoms are heavy, so these shares needn't show which atom is held most loosely.", "At 300 K its phonons are strongly damped. Heat then also shifts their frequencies, which is left out, and can change the value by a third or more.", "A separate calculation of its harmonic spectrum, by frozen waves, found no imaginary mode at its own wavevectors."]}, "run_times": {"this_property": ["Drawing of randomly displaced supercells: 2 s on 4 vCPUs (Intel Xeon).", "Our DFT code, r²SCAN single point, 74 runs: from 11 s (72 atoms, 8 k-points) to 91 s (120 atoms, 12 k-points) on 16 vCPUs, summing to 50 min.", "Our DFT code, r²SCAN DFPT permittivity and Born charges with their ground state (24 atoms, 80 k-points, 320-point k-mesh for the field's response in a reduced basis): 10 min on 16 vCPUs (Intel Xeon).", "phono3py and FourPhonon, phonon Boltzmann transport with three-phonon scattering and randomly sampled four-phonon processes, after a fit of force constants to given forces (24 atoms, 315 three-phonon q-points): 8.6 min on 16 vCPUs (AMD EPYC).", "Together these used 18 vCPU-hours."]}}